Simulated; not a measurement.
{"formula": "La2O2S", "space_group": "P-3m1", "property": "Seebeck coefficient against doping and temperature", "of": {"carriers": "electrons"}, "method": {"name": "Boltzmann equation at a constant relaxation time, on r²SCAN's bands with spin–orbit coupling", "program": "The DFT code and BoltzTraP2 26.3.1"}, "notes": ["BoltzTraP2 interpolated the bands from 122 k-points that symmetry leaves distinct, and misses further points near the edges by about 1 meV.", "Each mass is that of one parabolic band with as many electrons and the same conductivity or Seebeck coefficient.", "The values without an axis are for grains of all orientations side by side.", "While one sign of carrier conducts, the coefficient depends on how the relaxation time changes with energy, and not on its length. The second set of values has scattering in proportion to the density of states, which in doped crystals missed measurements by more, nearly always falling short, and sometimes had the wrong sign.", "Doping only moves the Fermi level in the static crystal's bands, which is crude at 10²¹ per cm³. Phonon drag and polarons are left out, and whether the crystal can be so doped or so heated isn't calculated.", "The remaining notes are on the crystal's structure and ground state.", "The gap in r²SCAN is typically 20 to 30% too narrow, by our tests."], "caution": "Some of these results are doubtful; see the notes after them.", "structure": {"cell": {"a": 4.059, "c": 6.963}, "sites": [["La", "2d", "1/3", "2/3", 0.2807], ["O", "2d", "1/3", "2/3", 0.6277], ["S", "1a", 0, 0, 0]], "relaxed_in": "r²SCAN", "starting_structure": "a measured one from the Crystallography Open Database"}, "values": {"net_doping_per_cm3": [1e+18, 1e+19, 1e+20, 1e+21], "seebeck_coefficient_microvolt_per_K": {"300 K": [-577, -381, -203, -96], "600 K": [-713, -515, -323, -156], "900 K": [-777, -579, -382, -196]}, "seebeck_coefficient_with_scattering_by_density_of_states_microvolt_per_K": {"300 K": [-494, -298, -117, -22], "600 K": [-606, -408, -216, -69], "900 K": [-681, -483, -288, -118]}, "seebeck_coefficient_by_axis_microvolt_per_K": {"a": {"300 K": [-570, -373, -194, -83], "600 K": [-694, -496, -303, -135], "900 K": [-751, -553, -356, -170]}, "c": {"300 K": [-591, -395, -220, -113], "600 K": [-742, -544, -351, -182], "900 K": [-807, -609, -412, -224]}}, "conductivity_over_relaxation_time_1e18_per_ohm_m_s": {"300 K": [0.025, 0.24, 2.3, 18], "600 K": [0.019, 0.19, 1.9, 16], "900 K": [0.015, 0.15, 1.5, 14]}, "conductivity_over_relaxation_time_by_axis_1e18_per_ohm_m_s": {"a": {"300 K": [0.025, 0.25, 2.3, 16], "600 K": [0.017, 0.17, 1.7, 13], "900 K": [0.012, 0.12, 1.2, 10]}, "c": {"300 K": [0.024, 0.24, 2.4, 23], "600 K": [0.023, 0.23, 2.3, 22], "900 K": [0.021, 0.21, 2.1, 20]}}, "fermi_level_above_the_conduction_band_bottom_eV": {"300 K": [-0.1, -0.04, 0.03, 0.14], "600 K": [-0.29, -0.17, -0.04, 0.11], "900 K": [-0.5, -0.32, -0.14, 0.06]}, "conductivity_mass_in_electron_masses": {"300 K": [1.1, 1.1, 1.2, 1.5], "600 K": [1.5, 1.5, 1.5, 1.8], "900 K": [1.8, 1.8, 1.9, 2.1]}, "seebeck_mass_in_electron_masses": {"300 K": [1.9, 1.9, 2.1, 3.4], "600 K": [2.7, 2.7, 2.8, 3.2], "900 K": [3.0, 3.0, 3.0, 3.1]}, "highest_power_factor_over_relaxation_time_1e10_W_per_m_K2_s": {"300 K": 17, "600 K": 39, "900 K": 53}, "doping_at_that_power_factor_per_cm3": {"300 K": 9e+20, "600 K": 1e+21, "900 K": 1e+21}, "seebeck_coefficient_at_that_power_factor_microvolt_per_K": {"300 K": -99, "600 K": -156, "900 K": -196}, "with_a_coefficient_of_at_least_100_microvolt_per_K": {"highest_power_factor_over_relaxation_time_1e10_W_per_m_K2_s": {"300 K": 17}, "doping_at_that_power_factor_per_cm3": {"300 K": 9e+20}, "seebeck_coefficient_at_that_power_factor_microvolt_per_K": {"300 K": -100}}, "gap_of_these_bands_eV": 3.34}, "ground_state": {"method": "r²SCAN", "program": "dft", "energy_above_hull_meV_per_atom": 0, "magnetic_order": "none"}, "notes_on_the_results": {"notes": ["The bands have a gap of 3.34 eV, against a gap of 3.38 eV without spin–orbit coupling. r²SCAN puts empty f bands too low and filled ones too high, so these results would be unreliable if the narrow f bands of La lay near a band edge, which this calculation doesn't tell.", "Within 0.3 eV of their bottom, the conduction bands have minima at K (2 valleys), at Γ (one valley, 0.08 eV higher) and at M (3 valleys, 0.11 eV higher). Valleys with a barrier of under 15 meV between them count as one.", "The highest power factor is sought among the dopings of 10¹⁷ to 10²¹ per cm³ that give the coefficient the carriers' own sign, and leave the Fermi level within 0.5 eV of the gap. At 600 and 900 K it is still rising at one of those limits. At 300 K its coefficient is under 100 μV/K in size, so the carriers' own conduction of heat would leave a poor thermoelectric."], "on_the_method": {"known_error": "In our only tests with gaps over 1 eV in r²SCAN, on three oxides and TiCoSb, whose gaps reach 2.2 eV, it fell short of all 14 measured coefficients, typically by a third."}}, "run_times": {"this_property": ["r²SCAN+SOC single point with band energies (5 atoms, 144 k-points, bands at 54 k-points): 22 s on 4 vCPUs (AMD EPYC).", "r²SCAN+SOC single point with band energies (5 atoms, 144 k-points, bands at 104 k-points): 10 s on 16 vCPUs (AMD EPYC).", "BoltzTraP2, band interpolation and Boltzmann transport (5 atoms, 6 bands, 122 irreducible k-points): 6 s on 4 vCPUs (AMD EPYC).", "BoltzTraP2, band interpolation and search for valleys (5 atoms, 6 bands, 122 irreducible k-points): 3 s on 4 vCPUs (AMD EPYC).", "Together these used 4.7 vCPU-minutes."]}}